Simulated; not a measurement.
{"formula": "Mn3Ni4Ga", "space_group": "I4/mmm", "property": "magnetic moments under pressure", "method": {"name": "r²SCAN, from cells of slightly less and more volume with the shape and atoms relaxed, at 0 K", "program": "dft", "known_error": "In our tests of r²SCAN on three strongly magnetic metals, the net moment's fall with pressure was within 12% of the measured one in two of them, but three times too small in YFe₂, and in 29 crystals whose d ln m/d ln V was 1 or more, another meta-GGA found no magnetic order in half, and typically differed by a factor of two in the rest."}, "notes": ["r²SCAN can give V, Cr or Mn moments that are too large, or that the real metal lacks, and may then make it far too soft. In one test, on ten metals in which a third or more of the atoms were of those elements and had at least 1 μB, three bulk moduli were 24 to 43% below the measured ones, and the rest within 18%.", "The remaining notes are on the crystal's structure and ground state.", "r²SCAN can give a metal moments that are too large, or that the real one lacks, and can choose the wrong order.", "r²SCAN's large moments on Mn made several metals' volumes over 5% too large in our tests."], "structure": {"cell": {"a": 3.991, "c": 12.273}, "sites": [["Mn", "2a", 0, 0, 0], ["Mn", "4e", 0, 0, 0.2511], ["Ni", "8g", 0, 0.5, 0.1246], ["Ga", "2b", 0, 0, 0.5]], "relaxed_in": "r²SCAN", "starting_structure": "a calculated one from the Alexandria database"}, "values": {"log_moment_slope_with_log_volume": 0.51, "hydrostatic_bulk_modulus_GPa": 155}, "ground_state": {"method": "r²SCAN", "program": "dft", "energy_above_hull_meV_per_atom": 17, "magnetic_order": "ferromagnetic"}, "notes_on_the_results": {"notes": ["With 2% less and more volume (steps of 0.02 in ln V), and the shape and atoms relaxed, in the same magnetic order, the pressure changes by +3.24 and −2.97 GPa, which is a bulk modulus of 155 GPa. Each 1% of volume changes a by 0.48% and c by 0.04%.", "The integral of the spin density's size, which is 1.93 μB per atom, changes by −1.03% when squeezed and by +0.99% when stretched, so d ln m/d ln V is 0.51. The net moment changes by −0.154 and +0.147 μB per formula unit."]}, "run_times": {"this_property": ["r²SCAN relaxation in a fixed cell, 5 runs (8 atoms, 972 k-points, spin-polarised): from 21 s (1 step) to 30 s (3 steps) on 16 vCPUs (Intel Xeon), summing to 2.1 min."]}}